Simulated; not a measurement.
{"what": "The passage of one Li atom through monolayer 1H-MoSe₂ with two neighbouring empty Se columns.", "series": ["Metals through monolayer 1H-MoSe₂ with two neighbouring empty Se columns (the metal changes)", "Li through openings in monolayer 1H-MoSe₂ (the opening changes)"], "method": "Plane-wave PAW DFT in our DFT code, with a smooth cutoff about 450 eV, Gaussian smearing of 0.01 eV, a dipole correction and a search for lower electronic states at each minimum and top. Structures, and every value that names no other method, are from r²SCAN+rVV10 on Γ alone, at its own lattice constant. The values of HSE06+rVV10, rev-vdW-DF2, RPBE are single points at those structures, and not their own minima or saddles. HSE06's rVV10 has our DFT code's own fitted damping. RPBE has no dispersion. Each value under energies includes the change that r²SCAN+rVV10 gave on a Γ-centred 3×3 k-mesh. The periodic cell is neutral, with one guest, and the sheet free-standing, with no substrate, metal film or field. Energies are static, with no zero-point or thermal terms, and with collinear spin and no spin–orbit coupling.", "search": "The learned potential PET-MAD-S 1.6 proposed the structures: it dropped the atom on up to ten spots of each face (or of one, where they're alike) and put it at 16 random places in the sheet, all within 3.1 Å of the defect's middle, and relaxed 7 ways through, of which 2 had their minima relaxed in DFT. The minima and tops given here were then relaxed in r²SCAN+rVV10, with every atom free and the cell fixed, the tops by a climbing elastic band. The atom was also dropped into the widest channel in r²SCAN+rVV10 itself. The path is the lowest over all those hops, which may be joined through copies by symmetry. Hops that looked far lower than the highest weren't climbed. No path was tried on which the atom stays behind in place of one of the sheet's, so a lower route may exist. The landings and the path were chosen on the coarser k-mesh. In choosing the deepest minimum, one more within 0.15 eV of the lowest was also compared on the finer one.", "lab_check": "The barriers are unchecked, as we found no measured one for a metal's passage through a known opening. Against related measurements, mostly on supported sheets or bulk crystals, r²SCAN+rVV10 missed two of our marks. Taking a top under the free atom's energy plus 0.3 eV as passable, it gave 4 of 5 reported outcomes (3 of them inferred with DFT's help), but not the only one that was blocked, Au at bilayer silica. For K on graphene it gave a binding 46% (0.46 eV) stronger, and a height just over 7% lower, than those on graphite, against marks of 25% and 7%. It met our marks on 6 bond lengths in graphene's holes (1.2% off on average; 4 are EXAFS fits of N-doped carbon powders) and on adatoms' sites and magnetism (5 of 6 right, but not Co's site).", "known_errors": "The search can miss a lower path or minimum. A second one, with other random starts and twice the effort, moved 5 of 58 random cases' barriers by over 0.1 eV: one down by 0.4 eV (53%), and four up by 8 to 14%. Another learned potential led DFT to a barrier over 0.1 eV lower in 2 of 27 (by 4 to 5%), and to such a deeper minimum in 1 of 28 (by 7% of its binding). Cells about twice as large moved 10 barriers by 0.05 eV on average (1.5% of their mean, but 45% of the smallest), and their binding energies by up to 7%, though the cases that depend most on the k-mesh weren't among them. In 4 cases VASP, on the same structures, differed by up to 0.02 eV in the barrier (at most 8%) and up to 0.13 eV in the binding energy (29% of that one).", "definitions": "A minimum counts if the guest has pulled none of the sheet's atoms from its place and lies within 3.9 Å of the defect's axis, or else only where no other was found. A landing is the lowest such one that an atom dropped from that side relaxed into, which can lie within the sheet, or at which the proposed paths stopped at over 2.2 Å from the middle on that side, if the way from there has the same top. A barrier is the path's top over that landing, so it leaves out the energy to get away again afterwards. The binding energy is the free atom's and the empty sheet's, less that of the deepest minimum that counts, which needn't lie on the path. A height is over the sheet's middle plane, as that lies about the atom. The solid metal is bcc Li.", "empty_sheet": {"cell": "Mo27Se50", "unstrained_lattice_constant_A": 3.304, "faces_are_alike": true, "widest_straight_channel_radius_to_the_nuclei_A": 2.0, "cell_moment_muB": {"r²SCAN+rVV10": 0.0, "HSE06+rVV10": 0.0, "rev-vdW-DF2": 0.0, "RPBE": 0.0}, "highest_filled_and_lowest_empty_level_from_the_upper_vacuum_eV": {"r²SCAN+rVV10": [-5.41, -4.77], "HSE06+rVV10": [-5.7, -4.52]}, "about": "This is the lowest form that was found from starts near the plain cut. One whose atoms have hopped to other sites could be lower.", "largest_move_as_the_opening_relaxed_A": 1.86}, "free_atom_moment_muB": {"r²SCAN+rVV10": 1.0, "HSE06+rVV10": 1.0, "rev-vdW-DF2": 1.0, "RPBE": 1.0}, "outcome": "In r²SCAN+rVV10 the cell's moment is 1 μB at the upper landing and 3 at the top, so the barrier assumes that the spin changes freely on the way.", "energies": {"barrier_from_above_eV": {"r²SCAN+rVV10": 1.3, "HSE06+rVV10": 0.86, "rev-vdW-DF2": 1.41, "RPBE": 1.33}, "binding_energy_eV": {"r²SCAN+rVV10": 3.09, "HSE06+rVV10": 2.97, "rev-vdW-DF2": 3.0, "RPBE": 2.66}, "top_over_the_free_atom_eV": {"r²SCAN+rVV10": -1.79, "HSE06+rVV10": -2.11, "rev-vdW-DF2": -1.59, "RPBE": -1.33}, "deepest_minimum_over_the_solid_metal_eV": {"r²SCAN+rVV10": -1.47}, "top_over_the_solid_metal_eV": {"r²SCAN+rVV10": -0.17}, "deepest_minimum_over_an_adatom_on_the_perfect_sheet_eV": {"r²SCAN+rVV10": -1.49, "HSE06+rVV10": -1.35, "rev-vdW-DF2": -1.6, "RPBE": -1.58}, "top_over_an_adatom_on_the_perfect_sheet_eV": {"r²SCAN+rVV10": -0.19, "HSE06+rVV10": -0.49, "rev-vdW-DF2": -0.19, "RPBE": -0.25}}, "agreement": {"barrier_from_above": "The 4 functionals span 0.55 eV (42% of r²SCAN+rVV10's value), and agree on the sign.", "binding_energy": "The 4 functionals span 0.43 eV (14% of r²SCAN+rVV10's value), and agree on the sign.", "top_over_the_free_atom": "The 4 functionals span 0.78 eV (44% of r²SCAN+rVV10's value), and agree on the sign."}, "rates": {"about": "log₁₀ of the passages a second of an atom at the upper landing, by Arrhenius's law with an assumed, and not calculated, attempt frequency of 10¹³ per second. It leaves out getting away on the far side, and the atom's leaving by easier ways.", "at_100_C": {"r²SCAN+rVV10": -4.6, "HSE06+rVV10": 1.4, "rev-vdW-DF2": -6.0, "RPBE": -5.0, "spread_in_decades": 7.4}, "at_400_C": {"r²SCAN+rVV10": 3.3, "HSE06+rVV10": 6.6, "rev-vdW-DF2": 2.4, "RPBE": 3.0, "spread_in_decades": 4.1}}, "landing_from_above": {"height_A": 2.34, "nearest_neighbours_A": {"Se": [2.5, 2.62, 2.66], "Mo": [2.92, 3.09]}, "guest_hirshfeld_moment_muB": 0.0, "guest_bader_charge_e": 0.9, "sheet_bonds_opened": ["Mo–Mo from 2.52 to 3.36 Å", "Mo–Mo from 2.70 to 4.06 Å"], "sheet_bonds_made": ["Mo–Mo from 3.89 to 2.36 Å"], "largest_move_of_a_sheet_atom_A": 1.27, "cell_moment_muB": {"r²SCAN+rVV10": 1.0, "HSE06+rVV10": 1.0, "rev-vdW-DF2": 1.0, "RPBE": 1.0}, "highest_filled_and_lowest_empty_level_from_the_upper_vacuum_eV": {"r²SCAN+rVV10": [-5.24, -5.1], "HSE06+rVV10": [-5.51, -5.05]}}, "top_of_the_path": {"height_A": -0.0, "nearest_neighbours_A": {"Mo": [2.38, 2.47, 2.99, 3.0]}, "guest_hirshfeld_moment_muB": 0.13, "guest_bader_charge_e": 0.85, "largest_move_of_a_sheet_atom_A": 0.5, "cell_moment_muB": {"r²SCAN+rVV10": 3.0, "HSE06+rVV10": 3.0, "rev-vdW-DF2": 1.0, "RPBE": 1.0}, "about_the_moments": "On the finer k-mesh r²SCAN+rVV10 gives the cell 1.0 μB, so these moments, and the splitting of any levels, come partly from the coarser one.", "highest_filled_and_lowest_empty_level_from_the_upper_vacuum_eV": {"r²SCAN+rVV10": [-5.31, -5.11], "HSE06+rVV10": [-5.61, -5.03]}, "energy_of_bending_the_sheet_alone_eV": 0.49}, "path": {"about": "From above to below, in r²SCAN+rVV10, without the finer mesh. Energies count from the landing from above, and the images' include the smearing's entropy.", "steps": [{"minimum_eV": 0.0, "height_A": 2.34, "nearest_neighbours_A": {"Se": [2.5, 2.62, 2.66], "Mo": [2.92, 3.09]}}, {"hop": "climbed", "top_eV": 0.56, "images_height_A": [2.34, 2.35, 2.35, 2.36, 2.38], "images_eV": [0.0, 0.23, 0.56, 0.38, 0.1], "images_cell_moment_muB": [1.0, 1.0, 1.0, 1.0, 1.0]}, {"minimum_eV": 0.1, "height_A": 2.38, "nearest_neighbours_A": {"Se": [2.52, 2.59, 2.66], "Mo": [2.93]}}, {"hop": "climbed", "top_eV": 0.53, "images_height_A": [2.38, 2.56, 2.66, 2.99, 3.19, 3.18, 2.96, 2.55, 2.2], "images_eV": [0.1, 0.13, 0.14, 0.31, 0.47, 0.53, 0.48, 0.3, 0.22], "images_cell_moment_muB": [1.0, 1.0, 1.0, 1.0, 1.0, 1.0, 1.0, 1.0, 1.0]}, {"minimum_eV": 0.22, "height_A": 2.2, "nearest_neighbours_A": {"Se": [2.56, 2.59, 2.67], "Mo": [2.91]}}, {"hop": "climbed", "top_eV": 1.29, "images_height_A": [2.2, 1.58, 0.81, -0.0, -0.64, -1.11, -1.71, -2.2], "images_eV": [0.22, 0.39, 0.91, 1.31, 1.03, 0.69, 0.33, 0.22], "images_cell_moment_muB": [1.0, 1.0, 1.0, 1.0, 1.0, 1.0, 1.0, 1.0]}, {"minimum_eV": 0.22, "height_A": -2.2, "nearest_neighbours_A": {"Se": [2.56, 2.59, 2.67], "Mo": [2.91]}}, {"hop": "a copy of another by symmetry", "top_eV": 0.53, "images_height_A": [-2.2, -2.55, -2.96, -3.18, -3.19, -2.99, -2.66, -2.56, -2.38], "images_eV": [0.22, 0.3, 0.48, 0.53, 0.47, 0.31, 0.14, 0.13, 0.1], "images_cell_moment_muB": [1.0, 1.0, 1.0, 1.0, 1.0, 1.0, 1.0, 1.0, 1.0]}, {"minimum_eV": 0.1, "height_A": -2.38, "nearest_neighbours_A": {"Se": [2.52, 2.59, 2.66], "Mo": [2.93]}}, {"hop": "a copy of another by symmetry", "top_eV": 0.56, "images_height_A": [-2.38, -2.36, -2.35, -2.35, -2.34], "images_eV": [0.1, 0.38, 0.56, 0.23, 0.0], "images_cell_moment_muB": [1.0, 1.0, 1.0, 1.0, 1.0]}, {"minimum_eV": 0.0, "height_A": -2.34, "nearest_neighbours_A": {"Se": [2.5, 2.62, 2.66], "Mo": [2.92, 3.09]}}], "crosses_this_far_from_the_axis_A": 3.1, "higher_paths_tops_eV": [1.8]}, "structures": {"about": "Cartesian positions in Å, from r²SCAN+rVV10, of the guest and of 24 of the sheet's atoms about its way.", "cell": [[14.866, 8.583, 0.0], [-14.866, 8.583, 0.0], [0.0, 0.0, 17.0]], "empty": ["Mo 2.14 -0.85 0.00", "Se 3.93 -1.35 1.68", "Se 3.93 -1.35 -1.68", "Se -3.90 1.49 -1.64", "Mo 5.65 -0.39 0.00", "Mo -0.38 -0.86 0.00", "Mo -2.23 2.57 0.00", "Se -2.41 4.35 1.70", "Se -2.41 4.35 -1.70", "Mo 0.11 2.32 0.00", "Se 0.83 0.56 1.72", "Se 0.83 0.56 -1.72", "Mo -0.78 5.26 0.00", "Se 0.81 4.11 1.64", "Se 0.81 4.11 -1.64", "Mo 4.16 2.47 0.00", "Se 5.73 1.48 1.66", "Se 5.73 1.48 -1.66", "Mo 2.55 5.16 0.00", "Se 4.18 4.30 1.67", "Se 4.18 4.30 -1.67", "Mo 0.88 -3.24 0.00", "Se -2.21 -1.35 1.67", "Se -2.21 -1.35 -1.67"], "landing_from_above": ["Li -1.45 1.04 2.36", "Mo 2.79 0.23 0.00", "Se 4.06 -1.23 1.64", "Se 4.04 -1.22 -1.66", "Se -3.91 1.47 -1.63", "Mo 5.82 -0.42 -0.01", "Mo -0.32 -1.05 0.02", "Mo -2.25 2.57 0.00", "Se -2.43 4.35 1.70", "Se -2.42 4.34 -1.71", "Mo 0.14 2.30 0.02", "Se 0.92 0.51 1.75", "Se 0.85 0.50 -1.68", "Mo -0.81 5.25 0.00", "Se 0.78 4.12 1.66", "Se 0.77 4.09 -1.64", "Mo 4.19 2.14 -0.01", "Se 5.84 1.43 1.69", "Se 5.84 1.44 -1.71", "Mo 2.46 5.11 0.00", "Se 4.09 4.14 1.63", "Se 4.09 4.14 -1.64", "Mo 0.64 -3.21 0.01", "Se -2.22 -1.41 1.69", "Se -2.20 -1.38 -1.63"], "top_of_the_path": ["Li 2.22 2.11 0.00", "Mo 2.07 -0.87 0.00", "Se 3.91 -1.29 1.66", "Se 3.91 -1.29 -1.66", "Se -3.98 1.48 -1.66", "Mo 5.71 -0.36 0.00", "Mo -0.46 -0.90 0.00", "Mo -2.40 2.60 0.00", "Se -2.46 4.38 1.72", "Se -2.46 4.38 -1.72", "Mo -0.15 2.27 0.00", "Se 0.72 0.53 1.72", "Se 0.72 0.53 -1.72", "Mo -0.81 5.24 0.00", "Se 0.78 4.03 1.61", "Se 0.78 4.03 -1.61", "Mo 4.64 2.60 0.00", "Se 5.92 1.43 1.76", "Se 5.92 1.43 -1.76", "Mo 2.56 5.10 0.00", "Se 4.22 4.36 1.72", "Se 4.22 4.36 -1.72", "Mo 0.86 -3.25 0.00", "Se -2.26 -1.38 1.68", "Se -2.26 -1.38 -1.68"]}, "run_times": ["relaxation with r²SCAN+rVV10 in our DFT code (3 atoms): 7 s on 8 vCPUs (AMD EPYC).", "starting structures, relaxed by the learned potential PET-MAD-S 1.6 (77 atoms): 75 s on 4 vCPUs (AMD EPYC).", "r²SCAN+rVV10 relaxations in our DFT code, with searches for lower electronic states, 25 runs (77 to 78 atoms): 163 to 1,369 s each on 16 vCPUs (AMD EPYC).", "a search for resting places and paths, by the learned potential PET-MAD-S 1.6 (78 atoms): 314 s on 8 vCPUs (Intel Xeon).", "r²SCAN+rVV10 climbing elastic band in our DFT code, with a search for lower electronic states at its top, 4 runs (78 atoms): 729 to 3,020 s each on 16 vCPUs (AMD EPYC).", "single points in our DFT code, with searches for lower electronic states, by r²SCAN+rVV10, rev-vdW-DF2, RPBE, 5 runs (1 to 78 atoms): 48 to 1,198 s each on 16 vCPUs (AMD EPYC, Intel Xeon 6975P-C).", "HSE06+rVV10 single point in our DFT code, started from r²SCAN+rVV10's, with searches for lower electronic states, 4 runs (1 to 78 atoms): 12 to 122 s each on one H200.", "single points in our DFT code, with searches for lower electronic states, by r²SCAN+rVV10 (77 atoms): 213 s on 16 vCPUs (AMD EPYC).", "r²SCAN+rVV10 relaxation of the solid metal in our DFT code (1 atoms): 15 s on 8 vCPUs (AMD EPYC)."]}